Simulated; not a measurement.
{"formula": "SrCaAgGe", "space_group": "F-43m", "property": "optical response and colour of a metal", "method": {"name": "r²SCAN", "program": "dft", "known_error": "In our tests on 21 metals, its reflectance near 633 nm missed the measured one by 4 percentage points in the median, but by 19 to 28 in copper, TiN and AuAl₂, and in an earlier test by 38 in VN."}, "notes": ["The spectrum is that of independent particles, without local fields or spin–orbit coupling. The free electrons' damping isn't calculated, but taken as 0.1 eV. The transitions between bands are smeared by 0.1 eV, and their lifetimes, which would smooth peaks and dips, are left out.", "A reflectance is a flat surface's at normal incidence, and the colour is that of its mirror reflection in daylight. They and ε are means over polarisations. The film is free-standing and has that mean ε, and the sunlight is AM1.5G. The sphere is far smaller than the wavelength, and a value for a range is a mean over photon energy. The dip is the lowest clear local minimum from 390 to 750 nm, and its place is only rough.", "r²SCAN puts the filled d bands of Ag too high, so any transitions from them begin too low, in a true metal by some tenths of an eV.", "The lowest plasmon is taken as the first energy at which ε₁ rises through zero with an ε₂ under 2, or under 5 if that zero is sharp. The strongest peak of energy loss can lie far higher. Over 8 eV ε₁ often grazes zero, so the plasmon can be many eV wide, and another zero could have counted. Its energy hasn't been tested against measurement."], "values": {"unscreened_plasma_energy_of_free_electrons_eV": 3.88, "lowest_plasmon_eV": 8.91, "interband_onset_eV": 0.31, "reflectance_percent": {"450 nm": 53, "550 nm": 50, "633 nm": 56, "650 nm": 56}, "permittivity_at_633_nm": {"ε1": -2.7, "ε2": 20}, "dip_in_reflectance": {"wavelength_nm": 510, "reflectance_percent": 49}, "interband_ε2": {"0.5 eV": 9.8, "0.75 eV": 34, "1 eV": 9.8, "1.25 eV": 9.7, "1.5 eV": 13, "2 eV": 18, "3 eV": 10, "5 eV": 4.1}, "plasmonic_quality_−ε1/ε2_at_633_nm": 0.13, "colour_CIELAB": {"L*": 77, "a*": 5, "b*": -2, "C*": 5}, "sunlight_absorbed_by_an_opaque_piece_percent": 48, "daylight_through_a_10_nm_film_percent": 29, "absorption_of_a_small_sphere_in_water_um2_per_um3": {"400 to 700 nm": 19, "700 to 1350 nm": 7.6}, "mean_interband_ε2_from_800_to_2500_nm": 16}, "structure": {"cell": {"a": 7.491}, "sites": [["Sr", "4a", 0, 0, 0], ["Ca", "4b", 0.5, 0.5, 0.5], ["Ag", "4c", 0.25, 0.25, 0.25], ["Ge", "4d", 0.75, 0.75, 0.75]], "relaxed_in": "r²SCAN", "starting_structure": "a calculated one from the Alexandria database"}, "ground_state": {"method": "r²SCAN", "program": "dft", "energy_above_hull_meV_per_atom": 102, "magnetic_order": "none"}, "notes_on_the_results": {"notes": ["The mean ε₁ first rises through zero at 1.13 eV, but with an ε₂ of 9.2 that is too damped to count as a plasmon. The lowest zero that is sharp, or has little loss, is the plasmon at 8.91 eV.", "Up to 8 eV, the mean ε₂ of the transitions between bands has local peaks of 34 at 0.7 eV, 24 at 1.8 eV and 6.2 at 5.5 eV. It first reaches 1 at 0.31 eV. A clear window, in which it stays under 1 just above the plasmon, is looked for only where the plasmon lies under 5 eV.", "Between 0.5 and 5 eV, a small sphere of it in water absorbs with its most prominent peak at 4.05 eV, where its cross-section for each volume is 107 μm² per μm³ and ε is −2.3 + 3.6i. The sphere's plasmon needs ε₁ near −3.5 and a small ε₂."]}, "run_times": {"this_property": ["r²SCAN single point with independent-particle optics (4 atoms, 8×8×8 k-mesh, 67 bands, k·p interpolation between the k-points): 21 s on 4 vCPUs (AMD EPYC)."]}}